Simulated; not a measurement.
{"formula": "C4H3BrN2", "space_group": "P2_1/c", "property": "relaxed structure and formation energy", "method": {"name": "r²SCAN+rVV10", "program": "dft", "known_error": "On molecular and organic crystals with hydrogen in our tests, none with a Hubbard U, it put 14 formation energies 0.1 eV per atom below their measured enthalpies, and made volumes 5% too small, on average. Its competing phases and elements may have used any of our builds. Put on one zero, their energies agreed within 0.13 meV per atom in nine of ten, but about one magnetic run in fifty ended in another state."}, "notes": ["The hull is built from a list of measured and predicted phases of these elements, in the same method. Most of those were relaxed by a learned potential and then loosely by DFT, which in a few left the potential's cell as it was.", "The formation energy leaves out zero-point energy, which matters with so much hydrogen.", "The cohesive energy is relative to free atoms, and not to free molecules.", "An organic compound can lie far above the hull and still keep, since its bonds change only over high barriers.", "The groups are judged by their atoms' distances, and leave out bonds to metals.", "A label such as C1 counts that element's sites, in the structure's order.", "The formation energy is relative to graphite, H₂ molecules, N₂ molecules and solid Br₂.", "Our list of phases has no other structure of this formula, so none was compared.", "In a crystal of molecules, the gap in r²SCAN+rVV10 was typically 35 to 45% narrower than by G₀W₀ in our tests."], "structure": {"cell": {"a": 6.094, "b": 12.438, "c": 6.959, "beta": 115.28}, "sites": [["C", "4e", 0.0069, 0.1854, 0.3577], ["C", "4e", 0.0147, 0.1322, 0.8723], ["C", "4e", 0.2326, 0.6876, 0.1697], ["C", "4e", 0.3381, 0.7131, 0.6725], ["H", "4e", 0.1002, 0.1102, 0.3627], ["H", "4e", 0.1169, 0.0584, 0.8901], ["H", "4e", 0.5232, 0.7071, 0.6885], ["N", "4e", 0.1311, 0.2238, 0.8784], ["N", "4e", 0.213, 0.6223, 0.6513], ["Br", "4e", 0.4175, 0.5611, 0.2097]], "relaxed_in": "r²SCAN+rVV10", "before_relaxation": {"source": "a measured one from the Crystallography Open Database", "space_group": "P2_1/c", "cell": {"a": 6.137, "b": 12.55, "c": 7.241, "beta": 115.26}, "sites": [["C", "4e", 0.0097, 0.185, 0.3584], ["C", "4e", 0.0187, 0.1346, 0.8766], ["C", "4e", 0.2264, 0.687, 0.166], ["C", "4e", 0.3298, 0.7153, 0.6672], ["H", "4e", 0.08, 0.119, 0.362], ["H", "4e", 0.107, 0.07, 0.888], ["H", "4e", 0.481, 0.713, 0.672], ["N", "4e", 0.1346, 0.225, 0.88], ["N", "4e", 0.2077, 0.6247, 0.6459], ["Br", "4e", 0.4074, 0.5612, 0.2038]]}}, "values": {"formation_energy_eV_per_atom": 0.082, "energy_above_hull_meV_per_atom": 359, "cohesive_energy_eV_per_atom": 4.81, "band_gap_eV": 3.33, "gap_is_direct": false, "least_direct_gap_eV": 3.57, "density_g_per_cm3": 2.21, "volume_Å3_per_atom": 11.92, "magnetic_order": "none", "covalent_groups_of_non_metals_per_formula_unit": {"C4H3BrN2": 1}, "dimensions_of_bonding": 0, "is_polar": false, "nearest_neighbours_Å": {"C–H": 1.09, "C–N": 1.33, "C–C": 1.39, "C–Br": 1.89}, "neighbours": {"C1 and C4": "1 H at 1.09 Å, 1 N at 1.33 to 1.34 Å and 1 C at 1.39 Å (N–C–C 121°)", "C2": "1 H at 1.09 Å and 2 N at 1.33 Å (N–C–N 126°)", "C3": "2 C at 1.39 Å (118° apart) and 1 Br at 1.89 Å", "H1, H2 and H3": "1 C at 1.09 Å", "N1 and N2": "2 C at 1.33 to 1.34 Å (117° apart)", "Br": "1 C at 1.89 Å"}, "lowest_mixture_of_other_formulas": [{"formula": "C", "share_of_atoms": 0.4}, {"formula": "NH4Br", "space_group": "P-43m", "share_of_atoms": 0.375, "formation_energy_eV_per_atom": -0.6, "structure_is_from": "the Materials Project"}, {"formula": "N2", "space_group": "P4_2/mnm", "share_of_atoms": 0.125, "formation_energy_eV_per_atom": -0.047, "structure_is_from": "the Materials Project"}, {"formula": "NH4Br3", "space_group": "Pnma", "share_of_atoms": 0.1, "formation_energy_eV_per_atom": -0.467, "structure_is_by_analogy": true}], "energy_above_that_mixture_meV_per_atom": 359}, "measured": ["Measured at 193 K: a = 6.137 Å, b = 12.550 Å, c = 7.241 Å and β = 115.26° (Staples and Lee, Zeitschrift für Kristallographie - New Crystal Structures 222, 227, 2007; COD 8102127). The relaxed volume is 5.4% smaller. In the measured cell, the relaxed fractional coordinates put every atom but H within 0.06 Å of its measured place, and every H within 0.25 Å. A measured place of H is often rough, above all where it was found with X-rays, which hardly see H and put it too near the atom that it is bonded to.", "Measured: volume 12.61 Å³/atom (193 K, diffraction)."], "notes_on_the_results": {"notes": ["DFT reaches this structure both by itself and after a learned potential has taken the relaxation's first steps. No distortion of lower symmetry was looked for, except any that an order of spins or orbitals brings, so the crystal may be unstable against one.", "Its volume ends 5% smaller than in the measured structure from which it began. The calculation leaves out thermal and zero-point expansion.", "The strongest bonds, judged by their lengths, form separate C₄H₃N₂Br groups, and the shortest contact between those is H–N at 2.35 Å. Between atoms other than H it is N–Br at 3.06 Å.", "The relaxed crystal is itself among the listed phases, and the Materials Project or the COD lists a sample in its space group.", "No moments survive from a start with parallel spins.", "The band gap is indirect, from a point near k = (0.52, 0, −0.25) to Γ. The least direct gap lies at a point near k = (0.43, 0.01, −0.23). Here k is in the reciprocal axes of the conventional cell."]}, "run_times": {"relaxation_and_ground_state": ["The learned potential PET-MAD, first guess at the structure, which DFT may not use (40 atoms): 19 s on 4 vCPUs (AMD EPYC).", "r²SCAN+rVV10 single point, 2 runs (40 atoms, spin-polarised): 10 s (18 k-points) and 10 s (20 k-points) on 16 vCPUs (AMD EPYC).", "r²SCAN+rVV10 relaxation, 5 runs (40 atoms): from 8 s (20 k-points, 2 steps) to 25 s (18 k-points, 14 steps) on 16 vCPUs (AMD EPYC), summing to 79 s.", "r²SCAN+rVV10 single point with band energies, 3 runs (40 atoms, 20 k-points): from 11 s (bands at 27 k-points) to 18 s (bands at 81 k-points) on 16 vCPUs (AMD EPYC), summing to 42 s.", "Together these used 39 vCPU-minutes."]}}